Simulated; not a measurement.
{"formula": "Ca2YPt4Ga3", "space_group": "P-4m2", "property": "optical response and colour of a metal", "method": {"name": "r²SCAN", "program": "dft", "known_error": "In our tests on 21 metals, its reflectance near 633 nm missed the measured one by 4 percentage points in the median, but by 19 to 28 in copper, TiN and AuAl₂, and in an earlier test by 38 in VN."}, "notes": ["The spectrum is that of independent particles, without local fields or spin–orbit coupling. The free electrons' damping isn't calculated, but taken as 0.1 eV. The transitions between bands are smeared by 0.1 eV, and their lifetimes, which would smooth peaks and dips, are left out.", "A reflectance is a flat surface's at normal incidence, and the colour is that of its mirror reflection in daylight. They and ε are means over polarisations. The film is free-standing and has that mean ε, and the sunlight is AM1.5G. The sphere is far smaller than the wavelength, and a value for a range is a mean over photon energy.", "The lowest plasmon is taken as the first energy at which ε₁ rises through zero with an ε₂ under 2, or under 5 if that zero is sharp. The strongest peak of energy loss can lie far higher. Over 8 eV ε₁ often grazes zero, so the plasmon can be many eV wide, and another zero could have counted. Its energy hasn't been tested against measurement."], "values": {"unscreened_plasma_energy_of_free_electrons_eV": 3.25, "least_unscreened_plasma_energy_over_polarisations_eV": 2.95, "polarisation_of_plasmon_and_onset": "across c", "lowest_plasmon_eV": 12.95, "interband_onset_eV": null, "reflectance_percent": {"450 nm": 49, "550 nm": 47, "633 nm": 57, "650 nm": 58}, "permittivity_at_633_nm": {"ε1": -6.2, "ε2": 13}, "interband_ε2": {"0.5 eV": 58, "0.75 eV": 63, "1 eV": 40, "1.25 eV": 26, "1.5 eV": 25, "2 eV": 12, "3 eV": 8.5, "5 eV": 6.9}, "plasmonic_quality_−ε1/ε2_at_633_nm": 0.48, "colour_CIELAB": {"L*": 76, "a*": 5, "b*": 1, "C*": 6}, "sunlight_absorbed_by_an_opaque_piece_percent": 41, "daylight_through_a_10_nm_film_percent": 38, "width_of_hyperbolic_range_eV": 0.0, "absorption_of_a_small_sphere_in_water_um2_per_um3": {"400 to 700 nm": 23, "700 to 1350 nm": 6.0}, "mean_interband_ε2_from_800_to_2500_nm": 41}, "structure": {"cell": {"a": 4.212, "c": 11.329}, "sites": [["Ca", "2g", 0, 0.5, 0.2722], ["Y", "1a", 0, 0, 0], ["Pt", "1c", 0.5, 0.5, 0.5], ["Pt", "1d", 0, 0, 0.5], ["Pt", "2g", 0, 0.5, 0.8427], ["Ga", "1b", 0.5, 0.5, 0], ["Ga", "2g", 0, 0.5, 0.6244]], "relaxed_in": "r²SCAN", "starting_structure": "a calculated one from the Alexandria database"}, "ground_state": {"method": "r²SCAN", "program": "dft", "energy_above_hull_meV_per_atom": 91, "magnetic_order": "none"}, "notes_on_the_results": {"notes": ["The free electrons' plasma energy is 3.25 eV (3.4 across c and 2.9 along c). The plasmon is given for light polarised across c, where the crystal conducts best. That polarisation's ε₁ first rises through zero at 2.13 eV, but with an ε₂ of 9.7 that is too damped to count as a plasmon. The lowest zero that is sharp, or has little loss, is the plasmon at 12.95 eV.", "For light polarised across c, the ε₂ of the transitions between bands is already over 1 at 0.3 eV, the lowest energy that is looked at, so no onset is given. A clear window, in which it stays under 1 just above the plasmon, is looked for only where the plasmon lies under 5 eV.", "At 633 nm, by axis, ε is −2.1 + 12i across c and −15 + 14i along c. Depending on the polarisation, it reflects 49% across c and 72% along c, a contrast of 23 points.", "The absorption of a small sphere of it in water has no strong, clear peak between 0.5 and 5 eV, but rises to 61 μm² per μm³ by 5 eV. The sphere's plasmon needs ε₁ near −3.5 and a small ε₂.", "From 3.50 eV to 5.16 eV, ε₁ is negative for one polarisation and positive for another, and that is the widest of several such stretches. But to count as hyperbolic it has to be larger in size than ε₂ in both, and no such range is 0.05 eV wide. Within that stretch it comes nearest at 3.96 eV, where ε is 0.67 + 7.7i across c and −1.4 + 8.1i along c."]}, "run_times": {"this_property": ["r²SCAN single point with independent-particle optics (10 atoms, 300 k-points, 75-point k-mesh for the optics, 167 bands, k·p interpolation between the k-points): 1.8 min on 4 vCPUs (Intel Xeon)."]}}